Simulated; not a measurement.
{"formula": "Ba3Al2S6", "space_group": "C2/c", "property": "large polarons", "method": {"name": "r²SCAN+rVV10, by Fröhlich's model and Feynman's solution of it, from the band masses, the Born charges and the vibrations at Γ, with the response to a field in r²SCAN", "program": "dft", "known_error": "In our tests on six simple semiconductors and halides, the electrons' coupling lay within 20% of the value that follows from measurements in five (listed by Devreese, arXiv:cond-mat/0004497) and was half of it in CuCl (whose measured phonon we took from memory), and holes, edges of d or f bands and compounds of Pb, Bi or Po weren't tested."}, "notes": ["Masses are in electron masses, at the polar phonons' energy from each band edge, and α is the Fröhlich coupling. The model leaves out short-range forces, which can trap a carrier whatever its α.", "Here k is in the reciprocal vectors of the cell that is given.", "The remaining notes are on the crystal's structure and ground state.", "The gap in r²SCAN+rVV10 is typically 20 to 30% too narrow, by our tests."], "values": {"electron_frohlich_coupling": 3.72, "electron_polaron_binding_meV": 109, "electron_polaron_mass_m_e": 3.6, "hole_frohlich_coupling": 3.69, "hole_polaron_binding_meV": 109, "hole_polaron_mass_m_e": 3.8, "mean_longitudinal_polar_phonon_meV": 28}, "structure": {"cell": {"a": 9.053, "b": 14.452, "c": 8.983, "beta": 91.94}, "sites": [["Ba", "4e", 0, 0.0358, 0.25], ["Ba", "8f", 0.0987, 0.3627, 0.01], ["Al", "8f", 0.1831, 0.1652, 0.5672], ["S", "8f", 0.0587, 0.1433, 0.9565], ["S", "8f", 0.1833, 0.4503, 0.3366], ["S", "8f", 0.2273, 0.3069, 0.6675]], "relaxed_in": "r²SCAN+rVV10", "starting_structure": "a guess, made by putting other elements into another crystal's structure, and relaxing or resizing it with learned potentials"}, "ground_state": {"method": "r²SCAN+rVV10", "program": "dft", "energy_above_hull_meV_per_atom": 3, "magnetic_order": "none"}, "notes_on_the_results": {"notes": ["ε∞ is 4.45 and ε₀ is 11.2, and 1/ε∞ − 1/ε₀, as a mean over directions, is 0.135. The longitudinal polar modes that screen most lie between 13 and 63 meV. One mean stands for them only roughly.", "Electrons, at a point near k = (0.07, 0.29, 0): the conductivity mass is 1.3, and α uses ⟨√m⟩² = 1.4. Summed over the polar modes, α is 3.72, and with a mean phonon of 28 meV the length √(ħ/2mω) is 9.8 Å. The polaron is bound by 109 meV, and its mass is 3.6. With the band's anisotropy, the coupling adds to the polaron's mass, to first order, as α = 4.34 would in a round band. By direction and band, the masses run from about 0.82 to 4.2 or more, so one mass stands for them only roughly.", "Holes, at Γ: the conductivity mass is 1.3, and α uses ⟨√m⟩² = 1.4. Summed over the polar modes, α is 3.69, and with a mean phonon of 28 meV the length √(ħ/2mω) is 9.8 Å. The polaron is bound by 109 meV, and its mass is 3.8. With the band's anisotropy, the coupling adds to the polaron's mass, to first order, as α = 4.82 would in a round band. By direction and band, the masses run from about 0.49 to 3.5 or more, so one mass stands for them only roughly. The band is no ellipsoid, and by a rough estimate its warping could change the polaron's mass by a tenth to a fifth. Another valley at a point near k = (0.01, 1, −0.35), 0.10 eV further from the gap, is left out.", "Each band within 0.12 eV of an edge is calculated out to 0.4 Å⁻¹ from it, and interpolated smoothly between the calculated directions. The conductivity mass is from the carriers' mean squared speed in those bands, by Boltzmann's weights. Their kT is set to two fifths of the phonons' energy, so that a parabolic band's current would be carried at that energy.", "For the coupling and the range of masses, a band is taken as a parabola in each direction, which understates α and the polaron's mass where it flattens further out. Where it doesn't reach the phonons' energy, the parabola is fitted where it comes nearest to that, and is rough. In the coupling, a split-off band counts by its Boltzmann factor at 300 K, or is left out if it's over 0.04 eV away and flat in some direction. A polaron's mass is the conductivity mass times the factor that Feynman's whole solution gives for the ellipsoid that best fits its band."]}, "run_times": {"this_property": ["r²SCAN+rVV10 finite-difference Γ-point phonons with their ground state (22 atoms, 16 k-points): 2.4 min on 16 vCPUs (AMD EPYC).", "r²SCAN DFPT permittivity and Born charges with their ground state (22 atoms, 16 k-points, further k-points of its own for the field's response): 21 s on 16 vCPUs (AMD EPYC).", "r²SCAN+rVV10 single point with band energies, 5 runs (22 atoms, 16 k-points): from 7 s (bands at 11 k-points) to 46 s (bands at 393 k-points) on 16 vCPUs (AMD EPYC), summing to 90 s.", "r²SCAN+rVV10 single point with band energies (22 atoms, 16 k-points, bands at 1 k-point): 13 s on 4 vCPUs (AMD EPYC).", "Together these used 68 vCPU-minutes."]}}